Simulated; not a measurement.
{"formula": "Sc3MgO", "space_group": "Pm-3m", "property": "relaxed structure and formation energy", "method": {"name": "r²SCAN", "program": "dft", "known_error": "On compounds other than oxides and halides in our tests, it missed measured formation enthalpies by 0.06 eV per atom and volumes by 1.6% on average. Its competing phases and elements may have used one too. Put on one zero, their energies agreed within 0.13 meV per atom in nine of ten, but about one magnetic run in fifty ended in another state."}, "notes": ["A learned potential took the relaxation's first steps, and DFT finished it. No distortion of lower symmetry was looked for, except any that an order of spins or orbitals brings, so the crystal may be unstable against one.", "The hull is built from a list of measured and predicted phases of these elements, in the same method. Most of those were relaxed by a learned potential and then loosely by DFT, which in a few left the potential's cell as it was.", "In our tests the cohesive energies of 22 transition metals missed by 0.4 eV per atom on average, and a compound carries its elements' errors in proportion.", "The states at the Fermi level are averaged over about 0.1 eV.", "The formation energy is relative to hcp Sc (ferromagnetic in r²SCAN, unlike the real metal; the moments lower it by about 40 meV per atom), hcp Mg and O₂ molecules.", "Our list of phases has no other structure of this formula, so none was compared."], "values": {"formation_energy_eV_per_atom": -1.324, "energy_above_hull_meV_per_atom": 0, "cohesive_energy_eV_per_atom": 4.65, "band_gap_eV": 0.0, "states_at_fermi_level_per_eV_per_atom": 0.52, "unenhanced_sommerfeld_coefficient_mJ_per_K2_per_mol_of_atoms": 1.22, "density_g_per_cm3": 3.24, "volume_Å3_per_atom": 17.97, "magnetic_order": "none", "dimensions_of_bonding": 3, "is_polar": false, "nearest_neighbours_Å": {"Sc–O": 2.24, "Sc–Mg": 3.17}, "neighbours": {"Sc": "2 O at 2.24 Å (180° apart), 8 Sc at 3.17 Å and 4 Mg at 3.17 Å", "Mg": "12 Sc at 3.17 Å [cuboctahedron]", "O": "6 Sc at 2.24 Å [OSc₆ octahedron]"}, "lowest_mixture_of_other_formulas": [{"formula": "Sc4Mg3", "space_group": "I4/mmm", "share_of_atoms": 0.467, "formation_energy_eV_per_atom": -0.036, "structure_is_from": "Alexandria"}, {"formula": "Sc2O3", "space_group": "Ia-3", "share_of_atoms": 0.333, "formation_energy_eV_per_atom": -3.857, "structure_is_from": "the Materials Project"}, {"formula": "Sc", "share_of_atoms": 0.2}], "energy_above_that_mixture_meV_per_atom": -21}, "structure": {"cell": {"a": 4.479}, "sites": [["Sc", "3c", 0, 0.5, 0.5], ["Mg", "1a", 0, 0, 0], ["O", "1b", 0.5, 0.5, 0.5]], "relaxed_in": "r²SCAN", "before_relaxation": {"source": "a calculated one, made by putting other elements into a structure from the Materials Project or the Crystallography Open Database and relaxing it with the learned potential PET-OMat", "space_group": "Pm-3m", "cell": {"a": 4.497}, "sites": [["Sc", "3c", 0, 0.5, 0.5], ["Mg", "1a", 0, 0, 0], ["O", "1b", 0.5, 0.5, 0.5]]}}, "notes_on_the_results": {"notes": ["The relaxed crystal is itself among the listed phases, one from OQMD.", "No lower state came from starting with parallel or opposed spins."]}, "run_times": {"relaxation_and_ground_state": ["r²SCAN single point, 11 runs: from 4 s (5 atoms, 500 k-points, light settings) to 11 s (10 atoms, 216 k-points, spin-polarised, light settings) on 4 vCPUs, summing to 72 s.", "r²SCAN relaxation (5 atoms, 500 k-points, 4 steps): 7 s on 4 vCPUs (Intel Xeon).", "r²SCAN single point with band energies (5 atoms, 500 k-points, bands at 118 k-points): 5 s on 4 vCPUs (AMD EPYC).", "Together these used 5.6 vCPU-minutes."]}}